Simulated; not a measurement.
{"formula": "SbAs3Se6", "space_group": "P2_1/m", "property": "Seebeck coefficient against doping and temperature", "of": {"carriers": "electrons"}, "method": {"name": "Boltzmann equation at a constant relaxation time, on r²SCAN's bands with spin–orbit coupling and without rVV10", "program": "The DFT code and BoltzTraP2 26.3.1", "known_error": "In our tests on 18 doped crystals with gaps under 1 eV in r²SCAN, it missed 76 measured coefficients by 24 μV/K in the median, and nine in ten by under 100. Our checks add no k-points between the lines that a note describes, so a value can occasionally be off by several times what they show, above all where many bands cross near an edge, as in a supercell."}, "notes": ["The undoped values hang on the gap, and the coefficient above all on the assumption that electrons and holes have the same relaxation time. At 300 K they hold only for a perfect crystal, since a real one's defects can outnumber so few carriers.", "Each mass is that of one parabolic band with as many electrons and the same conductivity or Seebeck coefficient. Those are of the electrons alone, and count the undoped crystal's own among them.", "The values without an axis are for grains of all orientations side by side. In so low a symmetry the axes are the conductivity's principal ones, which are found anew at each doping and temperature.", "While one sign of carrier conducts, the coefficient depends on how the relaxation time changes with energy, and not on its length. The second set of values has scattering in proportion to the density of states, which in doped crystals missed measurements by more, nearly always falling short, and sometimes had the wrong sign.", "The highest power factor is sought among the dopings of 10¹⁷ to 10²¹ per cm³ that give the coefficient the carriers' own sign, and leave the Fermi level within 0.5 eV of the gap.", "Doping only moves the Fermi level in the static crystal's bands, which is crude at 10²¹ per cm³. Phonon drag and polarons are left out, and whether the crystal can be so doped or so heated isn't calculated.", "The remaining notes are on the crystal's structure and ground state.", "Without spin–orbit coupling, a narrow gap in r²SCAN+rVV10 of a compound of Sb, Te, Hg or Tl can be too wide as well as too narrow."], "caution": "Some of these results are doubtful; see the notes after them.", "values": {"net_doping_per_cm3": [1e+18, 1e+19, 1e+20, 1e+21], "seebeck_coefficient_microvolt_per_K": {"300 K": [-422, -230, -69, -20], "600 K": [-484, -306, -123, -42], "900 K": [-251, -328, -170, -63]}, "seebeck_coefficient_with_scattering_by_density_of_states_microvolt_per_K": {"300 K": [-374, -185, -34, -7], "600 K": [-448, -258, -76, 2], "900 K": [-349, -292, -113, 5]}, "seebeck_coefficient_by_axis_microvolt_per_K": {"best conducting": {"300 K": [-427, -234, -78, -17], "600 K": [-494, -315, -133, -33], "900 K": [-268, -336, -175, -49]}, "second": {"300 K": [-414, -220, -44, -24], "600 K": [-459, -279, -86, -66], "900 K": [-197, -294, -137, -100]}, "third": {"300 K": [-413, -220, -57, -39], "600 K": [-465, -297, -120, -87], "900 K": [-231, -326, -189, -108]}}, "conductivity_over_relaxation_time_1e18_per_ohm_m_s": {"300 K": [0.1, 0.98, 8.1, 31], "600 K": [0.086, 0.81, 6.8, 30], "900 K": [0.27, 0.71, 5.7, 28]}, "conductivity_over_relaxation_time_by_axis_1e18_per_ohm_m_s": {"best conducting": {"300 K": [0.2, 2.0, 18, 70], "600 K": [0.18, 1.7, 15, 67], "900 K": [0.6, 1.6, 13, 63]}, "second": {"300 K": [0.075, 0.73, 5.1, 15], "600 K": [0.057, 0.53, 3.7, 14], "900 K": [0.16, 0.41, 2.8, 13]}, "third": {"300 K": [0.021, 0.2, 1.5, 7.3], "600 K": [0.017, 0.16, 1.2, 7.5], "900 K": [0.057, 0.14, 1.1, 7.6]}}, "undoped_seebeck_coefficient_microvolt_per_K": {"300 K": -476, "600 K": -280, "900 K": -204}, "undoped_seebeck_coefficient_with_scattering_by_density_of_states_microvolt_per_K": {"300 K": -924, "600 K": -500, "900 K": -346}, "undoped_seebeck_coefficient_by_axis_microvolt_per_K": {"best conducting": {"300 K": -507, "600 K": -300, "900 K": -222}, "second": {"300 K": -391, "600 K": -219, "900 K": -140}, "third": {"300 K": -491, "600 K": -269, "900 K": -195}}, "undoped_conductivity_over_relaxation_time_1e18_per_ohm_m_s": {"300 K": 2e-05, "600 K": 0.021, "900 K": 0.25}, "undoped_conductivity_over_relaxation_time_by_axis_1e18_per_ohm_m_s": {"best conducting": {"300 K": 4e-05, "600 K": 0.044, "900 K": 0.54}, "second": {"300 K": 1.5e-05, "600 K": 0.014, "900 K": 0.15}, "third": {"300 K": 4.8e-06, "600 K": 0.0044, "900 K": 0.052}}, "undoped_carriers_of_each_sign_per_cm3": {"300 K": 140000000000000.0, "600 K": 1.9e+17, "900 K": 2.8e+18}, "fermi_level_above_the_conduction_band_bottom_eV": {"300 K": [-0.06, 0.0, 0.12, 0.43], "600 K": [-0.18, -0.06, 0.09, 0.42], "900 K": [-0.24, -0.15, 0.05, 0.4]}, "conductivity_mass_in_electron_masses": {"300 K": [0.28, 0.29, 0.35, 0.91], "600 K": [0.34, 0.35, 0.42, 0.95], "900 K": [0.43, 0.43, 0.5, 1.0]}, "seebeck_mass_in_electron_masses": {"300 K": [0.58, 0.57, 0.51, 0.66], "600 K": [0.54, 0.54, 0.5, 0.71], "900 K": [0.53, 0.53, 0.53, 0.71]}, "highest_power_factor_over_relaxation_time_1e10_W_per_m_K2_s": {"300 K": 6.0, "600 K": 11, "900 K": 16}, "doping_at_that_power_factor_per_cm3": {"300 K": 3e+19, "600 K": 5e+19, "900 K": 1e+20}, "seebeck_coefficient_at_that_power_factor_microvolt_per_K": {"300 K": -153, "600 K": -172, "900 K": -172}, "gap_of_these_bands_eV": 0.62}, "structure": {"cell": {"a": 11.642, "b": 3.809, "c": 12.126, "beta": 107.32}, "sites": [["Sb", "2e", 0.1679, 0.25, 0.4781], ["As", "2e", 0.3645, 0.25, 0.947], ["As", "2e", 0.5882, 0.25, 0.6299], ["As", "2e", 0.9143, 0.25, 0.1488], ["Se", "2e", 0.14, 0.25, 0.9928], ["Se", "2e", 0.2532, 0.25, 0.2959], ["Se", "2e", 0.5602, 0.25, 0.8944], ["Se", "2e", 0.6041, 0.25, 0.437], ["Se", "2e", 0.7385, 0.25, 0.2149], ["Se", "2e", 0.984, 0.25, 0.6312]], "relaxed_in": "r²SCAN+rVV10", "starting_structure": "a calculated one from the Alexandria database"}, "ground_state": {"method": "r²SCAN+rVV10", "program": "dft", "energy_above_hull_meV_per_atom": 27, "magnetic_order": "none"}, "notes_on_the_results": {"notes": ["The undoped crystal's own electrons and holes change the coefficient by 10 μV/K or more up to 10¹⁸ per cm³ at 600 K and up to 10¹⁹ at 900 K, and the second set's often at heavier doping and lower temperature too. Those values hang on the gap, and on giving electrons and holes the same relaxation time. r²SCAN usually makes a gap too narrow. HSE06 gives these bands a gap of 0.91 eV.", "The bands have a gap of 0.62 eV, against a gap of 0.64 eV without spin–orbit coupling.", "Within 0.3 eV of their bottom, the conduction bands have minima at a point near k = (0, 0, 0.31) (2 valleys) and at the zone-boundary point k = (0, 0, 0.5) (one valley, 0.29 eV higher). Here k is in the reciprocal axes of the conventional cell. Valleys with a barrier of under 15 meV between them count as one. Where two bands cross, the interpolation can make the crossing look like a valley.", "The sums count the calculated bands' states within 1.2 eV of the band edges, with BoltzTraP2's limit on the Fermi function's argument (fd._FD_XMAX) set to 60. For the second set, our script finds the mean squared velocity at each energy in bins of 0.005 meV, on up to eight randomly shifted k-meshes.", "BoltzTraP2 interpolated the bands from 2,801 k-points that symmetry leaves distinct, and misses further points near the edges by about 1 meV. The crystal's lattice planes lie up to 11.6 Å apart, so each k-point near a band edge was put on a line of 16 across the zone, at right angles to those planes. As a check, the sums were repeated with lines of half as many, and with a Fourier series that is smoother from one line to the next, each time with other random shifts. That changes the given tables of Seebeck coefficients and conductivities by 3% or less, with a coefficient's size taken as at least 86 μV/K and at most 500."]}, "run_times": {"this_property": ["r²SCAN single point (20 atoms, 18 k-points): 13 s on 4 vCPUs (AMD EPYC).", "r²SCAN single point (20 atoms, 72 k-points): 13 s on 16 vCPUs (AMD EPYC).", "r²SCAN single point with band energies, 3 runs (20 atoms, 48 k-points): from 11 s (bands at 24 k-points) to 31 s (bands at 92 k-points) on 16 vCPUs (AMD EPYC), summing to 55 s.", "r²SCAN+SOC single point with band energies, 5 runs (20 atoms, 42 k-points): from 44 s (bands at 25 k-points) to 3.0 min (bands at 124 k-points) on 16 vCPUs, summing to 10 min.", "r²SCAN+SOC single point with band energies, 18 runs (20 atoms, 42 k-points): from 2.4 min (bands at 130 k-points) to 9.8 min (bands at 131 k-points) on 16 vCPUs (Intel Xeon), summing to 87 min.", "BoltzTraP2, band interpolation and Boltzmann transport, 3 runs (20 atoms, 17 bands): from 56 s (1,409 irreducible k-points) to 2.1 min (2,801 irreducible k-points) on 4 vCPUs (AMD EPYC), summing to 4.4 min.", "BoltzTraP2, band interpolation and search for valleys (20 atoms, 17 bands, 459 irreducible k-points): 7 s on 4 vCPUs (Intel Xeon).", "Together these used 27 vCPU-hours."]}}